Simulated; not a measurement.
{"property": "energy of a planar fault", "host": "InN", "host_structure": "wurtzite", "fault": "I2 stacking fault on (0 0 0 1)", "condition": "2×10²⁰ free electrons per cm³", "series": ["The I2 stacking fault on (0 0 0 1) in wurtzite InN, by free carriers"], "definition": "The energy is the excess over the perfect crystal, for each unit of the fault's area. The carriers have a uniform background of opposite charge in place of dopants, in the neutral crystal's lattice. The smearing weakens their binding, and a deep level can draw only on the carriers of this short cell.", "method": "r²SCAN, with plane waves and PAW, in a periodic cell of 36 atoms with no vacuum, and one fault in its 52 Å. The stacking defines the structure, so none was searched for. The atoms and the cell relaxed along the normal, keeping the threefold symmetry. The plane waves faded out smoothly about a cutoff of 510 eV, with Gaussian smearing of 0.1 eV, and energies are taken to zero width. It was relaxed on 14×14×1 (generalised) k-points, and its energy is on 29×29×2 (generalised). The DFT code's search for lower electronic states ran on each final structure, on the coarser mesh, and included magnetic ones. HSE06, PBEsol and LDA repeated it as single points on r²SCAN's structures, at 480, 480 and 480 eV. The structures were scaled by 0.998 for PBEsol and 0.988 for LDA, which brings the pure host to that functional's own volume. HSE06 took the coarser mesh, and its energies add r²SCAN's change from that to the finer one. There is no spin–orbit coupling, and no vibration or temperature. Neighbours are listed out to 2.64 Å, or to 1.22 times the nearest one's distance if that is more.", "known_errors": "Against measured intrinsic, I2 and single Shockley faults in 20 semiconductors, the median error was 10% (6 mJ/m²) in r²SCAN, 11% in HSE06, 18% in PBEsol and 29% in LDA. r²SCAN missed by a factor of 1.7 to 4.6 in ZnO, where it was low, and in GaN, InN, BeO, ZnS and ZnSe, where it was high. Other stackings' energies weren't checked. Cells half as long again moved 14 faults' energies by 1.2 mJ/m² (0.5%) on average, and at most by 9 (2.5%). The effect of strain or of carriers hasn't been checked against measurements.", "fault_energy_mJ_per_m2": {"r2SCAN": 81.5, "HSE06": 97.8, "PBEsol": 66.9, "LDA": 66.7}, "agreement": "The methods agree on the sign. They span 31.1, or 40% of their mean size.", "at_the_fault_r2SCAN": {"energy_for_each_cell_of_the_plane_meV": 55.4, "area_of_that_cell_ang2": 10.9, "on_the_coarser_mesh_mJ_per_m2": 81.4, "expansion_along_the_normal_ang": 0.038, "layers_by_cubic_or_hexagonal_stacking": "hhhhhhhhcchhhhhhhh", "nearest_inequivalent_atoms": [{"element": "In", "height_ang": -5.39, "stacking": "hexagonal", "neighbours_ang": "3 N at 2.163, 1 N at 2.168", "bader_charge_e": 1.55}, {"element": "N", "height_ang": -3.22, "stacking": "hexagonal", "neighbours_ang": "4 In at 2.165", "bader_charge_e": -1.55}, {"element": "In", "height_ang": -2.53, "stacking": "cubic", "neighbours_ang": "3 N at 2.164, 1 N at 2.174", "bader_charge_e": 1.54}, {"element": "N", "height_ang": -0.35, "stacking": "cubic", "neighbours_ang": "3 In at 2.165, 1 In at 2.174", "bader_charge_e": -1.54}, {"element": "In", "height_ang": 0.35, "stacking": "cubic", "neighbours_ang": "3 N at 2.165, 1 N at 2.174", "bader_charge_e": 1.53}, {"element": "N", "height_ang": 2.52, "stacking": "cubic", "neighbours_ang": "3 In at 2.164, 1 In at 2.174", "bader_charge_e": -1.54}, {"element": "In", "height_ang": 3.22, "stacking": "hexagonal", "neighbours_ang": "3 N at 2.164, 1 N at 2.169", "bader_charge_e": 1.54}, {"element": "N", "height_ang": 5.39, "stacking": "hexagonal", "neighbours_ang": "3 In at 2.162, 1 In at 2.169", "bader_charge_e": -1.56}]}, "perfect_crystal_r2SCAN": {"space_group": "P6_3mc (186)", "unstrained_cell_to_which_the_indices_refer": {"a_ang": 3.548, "b_ang": 3.548, "c_ang": 5.722, "alpha": 90.0, "beta": 90.0, "gamma": 120.0}, "bulk_modulus_at_fixed_shape_and_sites_GPa": 140, "unstrained_gap_eV": 0.08, "atoms": [{"element": "N", "neighbours_ang": "3 In at 2.161, 1 In at 2.171", "bader_charge_e": -1.56}, {"element": "In", "neighbours_ang": "3 N at 2.161, 1 N at 2.171", "bader_charge_e": 1.55}]}, "structure_r2SCAN": {"space_group": "R3m (160)", "cell_ang": [[3.548, 0.0, 0.0], [1.774, 3.072, 0.0], [-1.774, -1.024, 51.537]], "atoms_ang": ["In 0.000 0.000 -0.019", "N 0.000 0.000 2.151", "In 3.548 2.048 2.842", "N 3.548 2.048 5.012", "In 0.000 0.000 5.704", "N 0.000 0.000 7.874", "In 3.548 2.048 8.565", "N 3.548 2.048 10.735", "In 0.000 0.000 11.427", "N 0.000 0.000 13.596", "In 3.548 2.048 14.289", "N 3.548 2.048 16.458", "In 0.000 0.000 17.151", "N 0.000 0.000 19.319", "In 3.548 2.048 20.013", "N 3.548 2.048 22.181", "In 0.000 0.000 22.878", "N 0.000 0.000 25.052", "In 1.774 1.024 25.755", "N 1.774 1.024 27.929", "In 3.548 2.048 28.628", "N 3.548 2.048 30.797", "In 1.774 1.024 31.489", "N 1.774 1.024 33.658", "In 3.548 2.048 34.350", "N 3.548 2.048 36.520", "In 1.774 1.024 37.212", "N 1.774 1.024 39.382", "In 3.548 2.048 40.073", "N 3.548 2.048 42.243", "In 1.774 1.024 42.934", "N 1.774 1.024 45.104", "In 3.548 2.048 45.795", "N 3.548 2.048 47.965", "In 1.774 1.024 48.656", "N 1.774 1.024 50.827"]}, "run_times": ["r²SCAN relaxation of the perfect crystal, in the DFT code (4 atoms): 14 s on 8 vCPUs (AMD EPYC).", "r²SCAN relaxation of a fault, with single points of it and of the perfect crystal, in the DFT code, in which at least one calculation stopped for want of memory (36 atoms): 1,461 s on 16 vCPUs (Intel Xeon).", "HSE06 single points on r²SCAN's structures, in the DFT code (36 atoms): 1,946 s on 32 vCPUs (AMD EPYC 9755).", "PBEsol search for the perfect crystal's volume, in the DFT code (4 atoms): 5 s on 8 vCPUs (AMD EPYC).", "PBEsol single points on r²SCAN's structures, in the DFT code (36 atoms): 368 s on 32 vCPUs (AMD EPYC 9755).", "LDA search for the perfect crystal's volume, in the DFT code (4 atoms): 6 s on 8 vCPUs (AMD EPYC).", "LDA single points on r²SCAN's structures, in the DFT code (36 atoms): 273 s on 32 vCPUs (AMD EPYC 9755)."]}